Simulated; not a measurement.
{"formula": "Na2CuRhF8", "space_group": "P-1", "property": "relaxed structure and formation energy", "method": {"name": "r²SCAN", "program": "dft", "known_error": "On oxides and halides in our tests, it missed measured formation enthalpies by 0.07 eV per atom and volumes by 1% on average. Its competing phases and elements may have used any of our builds. Put on one zero, their energies agreed within 0.13 meV per atom in nine of ten, but about one magnetic run in fifty ended in another state."}, "notes": ["A learned potential took the relaxation's first steps, and DFT finished it. No distortion of lower symmetry was looked for, except any that an order of spins or orbitals brings, so the crystal may be unstable against one.", "The hull is built from a list of measured and predicted phases of these elements, in the same method. Most of those were relaxed by a learned potential and then loosely by DFT, which in a few left the potential's cell as it was.", "In our tests the cohesive energies of 22 transition metals missed by 0.4 eV per atom on average, and a compound carries its elements' errors in proportion.", "A label such as F1 counts that element's sites, in the structure's order.", "The formation energy is relative to bcc Na, fcc Cu, fcc Rh and F₂ molecules.", "Our list of phases has no other structure of this formula, so none was compared.", "Its gap is called direct or indirect in the zone of the magnetic cell, which is twice as large as the crystal's primitive cell and folds its bands.", "The calculation leaves out spin–orbit coupling, which is strong on Rh, and can change or remove the moments, and with them the order and any gap.", "r²SCAN can choose the wrong magnetic order, or give one to a crystal that really has none."], "caution": "Some of these results are doubtful; see the notes after them.", "structure": {"cell": {"a": 4.886, "b": 4.921, "c": 6.613, "alpha": 87.83, "beta": 87.72, "gamma": 86.41}, "sites": [["Na", "2i", 0.4834, 0.4835, 0.7608], ["Cu", "1a", 0, 0, 0], ["Rh", "1b", 0, 0, 0.5], ["F", "2i", 0.1654, 0.1547, 0.7333], ["F", "2i", 0.2024, 0.1873, 0.294], ["F", "2i", 0.2676, 0.7246, 0.0007], ["F", "2i", 0.2745, 0.7107, 0.5004]], "relaxed_in": "r²SCAN", "before_relaxation": {"source": "a calculated one from the Alexandria database", "space_group": "P-1", "cell": {"a": 4.983, "b": 5.024, "c": 6.715, "alpha": 87.93, "beta": 87.78, "gamma": 85.82}, "sites": [["Na", "2i", 0.4854, 0.4844, 0.7589], ["Cu", "1a", 0, 0, 0], ["Rh", "1b", 0, 0, 0.5], ["F", "2i", 0.1614, 0.1495, 0.7354], ["F", "2i", 0.2049, 0.1845, 0.2939], ["F", "2i", 0.2648, 0.7254, 0.0004], ["F", "2i", 0.2745, 0.7064, 0.501]]}}, "values": {"formation_energy_eV_per_atom": -2.219, "energy_above_hull_meV_per_atom": 23, "cohesive_energy_eV_per_atom": 3.76, "band_gap_eV": 0.48, "gap_is_direct": true, "least_direct_gap_eV": 0.48, "density_g_per_cm3": 3.82, "volume_Å3_per_atom": 13.21, "magnetic_order": "antiferromagnetic", "kind_of_order_is_decided_in_this_method": false, "net_moment_μB_per_formula_unit": 0.0, "dimensions_of_bonding": 3, "is_polar": false, "nearest_neighbours_Å": {"Cu–F": 1.82, "Rh–F": 1.89, "Na–F": 2.21}, "neighbours": {"Na": "6 F at 2.21 to 2.33 Å [NaF₆ octahedron, angles 81 to 99°]", "Cu": "6 F (2 at 1.82, 2 at 2.05 and 2 at 2.45 Å, the nearest two 180° apart)", "Rh": "6 F (2 at 1.89, 2 at 1.90 and 2 at 1.97 Å) [RhF₆ octahedron, angles 83 to 97°]", "F1": "1 Rh at 1.97 Å, 1 Cu at 2.05 Å (Rh–F–Cu 111°) and 1 Na at 2.33 Å", "F2": "1 Rh at 1.90 Å, 1 Na at 2.31 Å and 1 Cu at 2.45 Å", "F3": "1 Cu at 1.82 Å and 2 Na at 2.21 Å", "F4": "1 Rh at 1.89 Å and 2 Na at 2.26 Å"}, "shortest_distances_of_other_pairs_Å": {"Na–Na": 3.18, "Cu–Rh": 3.31, "Na–Cu": 3.71, "Na–Rh": 3.77}, "lowest_mixture_of_other_formulas": [{"formula": "Na2RhF6", "space_group": "P4_2/mnm", "share_of_atoms": 0.75, "formation_energy_eV_per_atom": -2.378, "structure_is_by_analogy": true}, {"formula": "CuF2", "space_group": "P2_1/c", "share_of_atoms": 0.25, "formation_energy_eV_per_atom": -1.833, "structure_is_from": "the Materials Project"}], "energy_above_that_mixture_meV_per_atom": 23}, "notes_on_the_results": {"notes": ["Through its 6 F, Na shares edges with 2 Na, and corners with 4 Cu and 4 Rh. Through its 6 F, Cu shares edges with 2 Rh, and corners with 8 Na. Through its 6 F, Rh shares edges with 2 Cu, and corners with 8 Na.", "The magnetic order is undecided, since the lowest states are too close to rank with confidence.", "Without a U, the gap in r²SCAN of a compound with moments on an open d shell can be several times too narrow."]}, "run_times": {"relaxation_and_ground_state": ["The learned potential PET-MAD, first guess at the structure, which DFT may not use (12 atoms): 10 s on 4 vCPUs (AMD EPYC).", "r²SCAN single point, 2 runs (12 atoms): 7 s (108 k-points, light settings) and 33 s (64 k-points, spin-polarised) on 4 vCPUs.", "r²SCAN single point, 13 runs (spin-polarised): from 6 s (24 atoms, 54 k-points, light settings) to 28 s (12 atoms, 256 k-points) on 16 vCPUs, summing to 3.4 min.", "r²SCAN relaxation, 7 runs: from 21 s (12 atoms, 108 k-points, 11 steps) to 72 s (24 atoms, 72 k-points, spin-polarised, 10 steps) on 16 vCPUs (Intel Xeon), summing to 5.3 min.", "r²SCAN single point with band energies, 2 runs (24 atoms, 120 k-points, spin-polarised): 67 s (bands at 215 k-points) and 87 s (bands at 69 k-points) on 16 vCPUs (Intel Xeon).", "Together these used 3.0 vCPU-hours."]}}